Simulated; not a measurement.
{"material": "amorphous Sb₂₃Se₇₇", "nominal_atomic_percent": {"Sb": 23.0, "Se": 77.0}, "how_its_cells_were_made": "A learned potential (a NEP) cooled 6 melts of about 100 atoms (starting temperature 1200 K) at 0.7 K/ps, under 0.3 GPa, and another, PET-MAD, annealed them. VASP, in r²SCAN+rVV10 without spin, then relaxed each glass's atoms and volume at 0 K. The melts were cooled under a load, which was chosen to bring six trial glasses near their measured densities. So fast a quench leaves more disorder than a real glass has, and the composition may really crystallise or unmix.", "cell": "Number 6 of 6. One cell's values scatter about the glass's.", "atoms_in_the_cell": {"Sb": 24, "Se": 79}, "structure": {"method": "A learned potential's quench, last relaxed in r²SCAN+rVV10 by our DFT code.", "cubic_cell_side_angstrom": 14.694, "positions_angstrom": {"Sb": [[13.31, 6.93, 12.1], [5.15, 1.98, 14.19], [14.55, 1.94, 5.78], [2.03, 12.36, 6.16], [11.19, 14.42, 13.64], [0.37, 10.66, 13.87], [9.77, 6.58, 4.93], [14.36, 10.24, 3.13], [3.57, 9.5, 9.29], [4.2, 5.01, 10.47], [2.17, 13.68, 12.24], [7.58, 10.23, 1.5], [13.69, 5.65, 4.09], [2.6, 14.12, 1.6], [0.95, 6.97, 7.52], [10.6, 3.73, 8.09], [5.98, 6.01, 14.4], [5.84, 13.33, 3.35], [8.9, 3.04, 0.63], [9.63, 7.87, 14.03], [11.39, 3.43, 12.95], [8.79, 1.36, 10.35], [8.07, 12.61, 12.57], [0.35, 3.94, 10.3]], "Se": [[1.81, 6.26, 0.39], [0.97, 0.29, 9.11], [3.9, 13.37, 14.15], [6.63, 14.2, 5.71], [14.09, 12.81, 3.58], [11.88, 8.14, 4.58], [0.0, 3.91, 2.37], [12.73, 7.94, 0.67], [13.45, 12.95, 10.57], [10.75, 10.25, 4.79], [0.05, 7.37, 1.76], [1.2, 10.11, 5.38], [4.46, 11.63, 7.06], [3.51, 12.21, 3.32], [9.0, 2.52, 6.43], [6.84, 5.41, 6.99], [2.96, 3.86, 3.29], [2.2, 5.15, 12.01], [4.67, 4.72, 6.41], [6.09, 13.66, 9.5], [10.7, 4.43, 3.75], [10.46, 13.26, 2.55], [12.57, 10.34, 0.79], [3.19, 6.04, 2.18], [6.13, 1.18, 10.6], [12.66, 13.45, 1.76], [10.59, 12.14, 12.27], [12.17, 1.25, 11.71], [6.86, 7.62, 6.29], [12.35, 0.45, 5.74], [5.68, 1.57, 6.14], [9.91, 10.34, 6.98], [8.81, 3.92, 9.98], [9.18, 0.62, 7.8], [1.26, 6.66, 4.97], [13.93, 1.87, 3.16], [8.67, 0.36, 13.52], [11.92, 12.92, 8.61], [13.91, 1.78, 8.66], [2.03, 1.62, 12.33], [12.98, 13.02, 6.38], [7.73, 9.61, 13.59], [1.63, 10.59, 1.44], [2.37, 8.28, 12.57], [6.02, 3.82, 1.17], [1.43, 8.3, 10.35], [13.15, 5.68, 9.8], [9.7, 5.29, 1.76], [1.76, 4.57, 8.18], [2.56, 2.27, 14.54], [10.81, 7.6, 11.72], [6.92, 7.17, 1.95], [5.12, 7.42, 11.18], [1.89, 11.74, 8.9], [6.86, 12.71, 1.02], [2.99, 10.51, 13.04], [14.67, 10.99, 10.18], [8.13, 1.63, 2.69], [4.93, 12.32, 10.97], [8.36, 12.86, 9.96], [13.53, 4.75, 13.54], [5.79, 3.72, 12.23], [5.15, 4.27, 4.08], [7.11, 11.18, 4.59], [7.23, 7.5, 10.06], [11.47, 2.25, 0.59], [11.72, 10.52, 8.43], [6.83, 8.99, 8.35], [10.27, 6.24, 7.46], [3.35, 1.21, 6.23], [13.18, 4.11, 6.14], [10.03, 0.65, 3.63], [3.38, 7.9, 7.28], [4.62, 0.86, 2.48], [5.35, 8.97, 1.87], [14.67, 13.27, 13.68], [8.27, 5.83, 13.18], [3.04, 1.29, 8.64], [5.13, 10.18, 5.34]]}}, "density": {"method": "The volume that VASP's r²SCAN+rVV10 gave after the learned potential's quench.", "known_error": "It was about 4% under the measured density in 32 chalcogenide glasses and films.", "g_per_cm3": 4.79}, "thermal_conductivity": {"method": "Calculated by the harmonic theory of Allen and Feldman, in r²SCAN+rVV10 without spin, by our plane-wave PAW DFT code. That relaxed the cell's atoms again at its volume, to 0.003 eV/Å, and found its force constants by perturbation theory, at 300 eV and Γ. They were interpolated to 4×4×4 wavevectors, with the long-ranged forces of the Born charges. A mode's diffusivity sums its couplings to the others by the heat flux, and we gave that sum's delta function a Gaussian's standard deviation of 0.32 meV, which is four spacings of the lower half of the modes. The modes have Bose–Einstein statistics, and the structure is frozen at every temperature. Anharmonicity, the long free paths of sound waves, any electrons' heat and a film's interfaces are left out.", "known_error": "It usually reads low, and it failed its check on changes. For about 35 chalcogenide glasses and films at room temperature, it gave a median of about 0.75 of the measured value, and 0.6 to 1.15 for eight in ten. Most bulk selenides read about 0.7, as did Ge₂Sb₂Te₅, the best-measured film, while one laboratory's films and two Te-rich glasses mostly read high. It followed the changes among bulk Ge–Ga–Se glasses, but among like tellurides it did worse than assuming none. Other temperatures are unchecked, and many such glasses soften or crystallise below 600 K.", "cautions": ["Some of these results are doubtful; see the notes after them."], "at_300_k_w_per_m_k": 0.151, "along_x_y_and_z_at_300_k_w_per_m_k": [0.127, 0.173, 0.153], "by_temperature_w_per_m_k": {"100 K": 0.138, "150 K": 0.146, "200 K": 0.149, "250 K": 0.15, "300 K": 0.151, "400 K": 0.152, "500 K": 0.153, "600 K": 0.153}, "notes_on_the_results": {"cautions": ["In this cell, some interpolated modes away from Γ are imaginary, and are left out."]}}, "run_times": ["r²SCAN+rVV10 relaxation, perturbation theory with a field and Allen–Feldman sums in our DFT code (103 atoms): 2,462 s on 16 vCPUs (AMD EPYC)."]}